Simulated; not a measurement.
{"formula": "LaTi2Ir2", "space_group": "I4/mmm", "property": "surface energy and work function", "of": {"face": "(0 0 1)", "terminations": ["La, with Ir at 1.34 Å beneath it as cut", "Ir, with 2 Ti at 1.36 Å beneath it as cut"]}, "method": {"name": "r²SCAN on a slab", "program": "dft", "known_error": "In our r²SCAN tests, work functions were 0.2 eV too low on average and up to 0.7 (37 faces of 16 crystals), and five elements' mean surface energies within 21% of measurement; compounds' are untested."}, "notes": ["The surface stress is rough: in our test on one face of a metal, it went from 0.8 to 1.9 N/m with the mesh and the thickness.", "The cut breaks 21.6 La–Ir (3.33 Å), 21.6 La–Ti (3.46 Å) and 5.4 Ir–Ir (2.69 Å) bonds per nm², for the two new faces together.", "The slab's two sides differ, so its energy and stress are their means, and any pair of numbers is in the order of the terminations.", "The slab is bare and stoichiometric. A learned potential (PET-OMat) chose its cut and starting positions, from which r²SCAN relaxed it, with its middle held. A reconstruction may have been missed, and no other thickness was tried.", "The values leave out spin–orbit coupling."], "values": {"mean_surface_energy_J_per_m2": 1.52, "work_function_eV": [2.45, 3.91], "mean_tensile_surface_stress_averaged_over_directions_N_per_m": 1.1, "outer_atoms_move_out_from_slab_middle_A": [{"La": -0.2}, {"Ir": -0.12}]}, "structure": {"cell": {"a": 4.302, "c": 10.825}, "sites": [["La", "2a", 0, 0, 0], ["Ti", "4d", 0, 0.5, 0.25], ["Ir", "4e", 0, 0, 0.376]], "relaxed_in": "r²SCAN", "starting_structure": "a calculated one from the Open Quantum Materials Database", "slab": {"atoms": 15, "thickness_A": 16.2, "surface_cell": {"a": 4.3, "b": 4.3, "gamma": 90.0}}}, "ground_state": {"method": "r²SCAN", "program": "dft", "energy_above_hull_meV_per_atom": 0, "magnetic_order": "none"}, "notes_on_the_results": {"notes": ["Another cut of this face gives 1.65 J/m²."]}, "run_times": {"this_property": ["The learned potential PET-OMat, first guess at the structure, which DFT may not use (5 atoms): 10 s on 4 vCPUs (Intel Xeon).", "The learned potential PET-OMat, screening and relaxations of candidate slabs, 3 runs (at most 112 atoms): from 26 s (1 face) to 2.6 min (13 faces) on 16 vCPUs, summing to 3.6 min.", "r²SCAN relaxation in a fixed cell (15 atoms, 81 k-points, cell with vacuum, 4 steps): 63 s on 4 vCPUs (Intel Xeon 6975P-C).", "r²SCAN relaxation in a fixed cell (30 atoms, 45 k-points, cell with vacuum, 5 steps): 5 s on one H100 GPU.", "r²SCAN relaxation in a fixed cell, 3 runs (cell with vacuum): from 51 s (30 atoms, 45 k-points, 5 steps) to 3.0 min (40 atoms, 36 k-points, 6 steps) on 16 vCPUs, summing to 5.7 min.", "r²SCAN single point, 6 runs: from 49 s (5 atoms, 2,028 k-points) to 4.0 min (30 atoms, 91 k-points, cell with vacuum) on 4 vCPUs, summing to 11 min.", "r²SCAN single point, 4 runs: from 24 s (10 atoms, 1,105 k-points) to 6.3 min (40 atoms, 65 k-points, cell with vacuum) on 16 vCPUs (Intel Xeon), summing to 10 min.", "Together these used 6.0 vCPU-hours and 5 s of an H100.", "These runs were for 5 cuts of its faces together."]}}